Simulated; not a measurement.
{"formula": "C9H11BBrF4FeO2Sb", "space_group": "P-1", "property": "relaxed structure and formation energy", "method": {"name": "r²SCAN+rVV10", "program": "dft", "known_error": "On molecular and organic crystals with hydrogen in our tests, none with a Hubbard U, it put 14 formation energies 0.1 eV per atom below their measured enthalpies, and made volumes 5% too small, on average. Its competing phases and elements may have used any of our builds. Put on one zero, their energies agreed within 0.13 meV per atom in nine of ten, but about one magnetic run in fifty ended in another state."}, "notes": ["DFT took every step of the relaxation. No distortion of lower symmetry was looked for, except any that an order of spins or orbitals brings, so the crystal may be unstable against one.", "The values with spin–orbit coupling rest on a further run, with no atom moved. All the others leave it out.", "The hull is built from a list of measured and predicted phases of these elements, in the same method. Most of those were relaxed by a learned potential and then loosely by DFT, which in a few left the potential's cell as it was.", "In our tests the cohesive energies of 22 transition metals missed by 0.4 eV per atom on average, and a compound carries its elements' errors in proportion.", "The formation energy leaves out zero-point energy, which matters with so much hydrogen.", "The cohesive energy is relative to free atoms, and not to free molecules.", "An organic compound can lie far above the hull and still keep, since its bonds change only over high barriers.", "The groups are judged by their atoms' distances, and leave out bonds to metals.", "A label such as H1 counts that element's sites, in the structure's order.", "Our list of phases has no other structure of this formula, so none was compared.", "In a crystal of molecules, the gap in r²SCAN+rVV10 was typically 35 to 45% narrower than by G₀W₀ in our tests."], "structure": {"cell": {"a": 8.801, "b": 8.881, "c": 9.153, "alpha": 107.61, "beta": 90.64, "gamma": 94.86}, "sites": [["Fe", "2i", 0.1887, 0.2941, 0.1961], ["Sb", "2i", 0.3098, 0.0797, 0.2624], ["H", "2i", 0.0453, 0.58, 0.2615], ["H", "2i", 0.0737, 0.9188, 0.3464], ["H", "2i", 0.1867, 0.4799, -0.0072], ["H", "2i", 0.1922, 0.0243, 0.5117], ["H", "2i", 0.2477, 0.8442, 0.3802], ["H", "2i", 0.228, 0.5381, 0.4827], ["H", "2i", 0.3884, 0.8263, 0.7124], ["H", "2i", 0.4204, 0.0298, 0.7191], ["H", "2i", 0.4531, 0.378, 0.0484], ["H", "2i", 0.4531, 0.8741, 0.5459], ["H", "2i", 0.48, 0.4184, 0.3513], ["B", "2i", 0.2745, 0.3434, 0.6832], ["C", "2i", 0.0245, 0.2558, 0.2901], ["C", "2i", 0.1255, 0.1695, 0.0142], ["C", "2i", 0.1553, 0.533, 0.2447], ["C", "2i", 0.1904, 0.9509, 0.3926], ["C", "2i", 0.2297, 0.481, 0.104], ["C", "2i", 0.2521, 0.5117, 0.3626], ["C", "2i", 0.3717, 0.4265, 0.1331], ["C", "2i", 0.3849, 0.4472, 0.2929], ["C", "2i", 0.457, 0.9111, 0.6705], ["O", "2i", 0.0828, 0.7629, 0.6454], ["O", "2i", 0.0833, 0.092, 0.8939], ["Br", "2i", 0.3099, 0.8423, 0.0227], ["F", "2i", 0.1262, 0.2693, 0.6543], ["F", "2i", 0.2692, 0.508, 0.7325], ["F", "2i", 0.354, 0.3001, 0.5438], ["F", "2i", 0.3512, 0.2938, 0.7915]], "relaxed_in": "r²SCAN+rVV10", "before_relaxation": {"source": "a measured one from the Crystallography Open Database", "space_group": "P-1", "cell": {"a": 8.866, "b": 8.934, "c": 9.388, "alpha": 107.84, "beta": 90.43, "gamma": 93.81}, "sites": [["Fe", "2i", 0.1881, 0.2894, 0.1968], ["Sb", "2i", 0.3073, 0.074, 0.259], ["H", "2i", 0.0596, 0.5705, 0.2627], ["H", "2i", 0.0836, 0.9427, 0.3666], ["H", "2i", 0.188, 0.4795, 0.0153], ["H", "2i", 0.2131, 0.0051, 0.4948], ["H", "2i", 0.2278, 0.8432, 0.3637], ["H", "2i", 0.2309, 0.5287, 0.4628], ["H", "2i", 0.4014, 0.864, 0.739], ["H", "2i", 0.4312, 0.0287, 0.7058], ["H", "2i", 0.4377, 0.3751, 0.0595], ["H", "2i", 0.4461, 0.8667, 0.5749], ["H", "2i", 0.4655, 0.411, 0.3359], ["B", "2i", 0.2748, 0.3438, 0.6833], ["C", "2i", 0.0206, 0.2546, 0.2898], ["C", "2i", 0.1261, 0.1661, 0.0155], ["C", "2i", 0.1555, 0.5276, 0.2472], ["C", "2i", 0.1926, 0.9496, 0.3883], ["C", "2i", 0.2268, 0.4762, 0.1088], ["C", "2i", 0.2509, 0.5044, 0.3593], ["C", "2i", 0.3668, 0.4187, 0.1335], ["C", "2i", 0.3816, 0.4381, 0.2878], ["C", "2i", 0.462, 0.9206, 0.6823], ["O", "2i", 0.0848, 0.7635, 0.649], ["O", "2i", 0.0863, 0.0913, 0.8984], ["Br", "2i", 0.307, 0.8391, 0.028], ["F", "2i", 0.1306, 0.2707, 0.661], ["F", "2i", 0.2675, 0.5054, 0.7244], ["F", "2i", 0.3524, 0.293, 0.5481], ["F", "2i", 0.3527, 0.3027, 0.7903]]}}, "values": {"formation_energy_eV_per_atom": -0.721, "energy_above_hull_meV_per_atom": 154, "cohesive_energy_eV_per_atom": 4.72, "band_gap_eV": 3.39, "gap_is_direct": false, "least_direct_gap_eV": 3.42, "density_g_per_cm3": 2.42, "volume_Å3_per_atom": 11.31, "magnetic_order": "none", "formation_energy_with_spin_orbit_eV_per_atom": -0.72, "band_gap_with_spin_orbit_eV": 3.38, "least_direct_gap_with_spin_orbit_eV": 3.41, "covalent_groups_of_non_metals_per_formula_unit": {"C5H5": 1, "CH3": 2, "BF4": 1, "CO": 2}, "dimensions_of_bonding": 0, "is_polar": false, "nearest_neighbours_Å": {"H–C": 1.08, "C–O": 1.15, "B–F": 1.39, "Fe–C": 1.75, "Sb–C": 2.12, "Sb–Br": 2.54}, "neighbours": {"Fe": "7 C (2 at 1.75 and 5 at 2.08 to 2.11 Å, the nearest two 96° apart) and 1 Sb at 2.48 Å", "Sb": "2 C at 2.12 Å (105° apart), 1 Fe at 2.48 Å, 1 Br at 2.54 Å and 1 F at 2.72 Å [SbC₂BrF, all to one side, with angles of 73 to 167°]", "H1, H2, H3, H4, H5, H6, H7, H8, H9, H10 and H11": "1 C at 1.08 to 1.09 Å", "B": "4 F (1 at 1.39, 2 at 1.40 and 1 at 1.43 Å)", "C1 and C2": "1 O at 1.15 Å and 1 Fe at 1.75 Å (O–C–Fe 177 to 178°)", "C3, C5, C6, C7 and C8": "1 H at 1.08 Å, 2 C at 1.42 to 1.43 Å (C–C–C 107 to 109°) and 1 Fe at 2.08 to 2.11 Å", "C4 and C9": "3 H at 1.09 Å and 1 Sb at 2.12 Å", "O1 and O2": "1 C at 1.15 Å", "Br": "1 Sb at 2.54 Å", "F1, F2 and F4": "1 B at 1.39 to 1.40 Å", "F3": "1 B at 1.43 Å and 1 Sb at 2.72 Å (B–F–Sb 137°)"}, "lowest_mixture_of_other_formulas": [{"formula": "CH4", "space_group": "I-43m", "share_of_atoms": 0.361, "formation_energy_eV_per_atom": -0.258, "structure_is_from": "the Materials Project"}, {"formula": "C", "share_of_atoms": 0.228}, {"formula": "Fe3F8·2H2O", "space_group": "C2/m", "share_of_atoms": 0.189, "formation_energy_eV_per_atom": -2.068, "structure_is_from": "the Materials Project"}, {"formula": "H2BOF3", "space_group": "P2_1/c", "share_of_atoms": 0.091, "formation_energy_eV_per_atom": -2.273, "structure_is_from": "the Materials Project"}, {"formula": "B2O3", "space_group": "Cmc2_1", "share_of_atoms": 0.046, "formation_energy_eV_per_atom": -2.582, "structure_is_from": "the Materials Project"}, {"formula": "SbBr3", "space_group": "Pnma", "share_of_atoms": 0.044, "formation_energy_eV_per_atom": -0.663, "structure_is_from": "the Materials Project"}, {"formula": "Sb", "share_of_atoms": 0.022}, {"formula": "H2BOF3·H2O", "space_group": "P2_1/c", "share_of_atoms": 0.018, "formation_energy_eV_per_atom": -1.934, "structure_is_from": "the Materials Project"}], "energy_above_that_mixture_meV_per_atom": 154}, "measured": ["Measured at 100 K: a = 8.866 Å, b = 8.934 Å, c = 9.388 Å, α = 107.84°, β = 90.43° and γ = 93.81° (Benjamin et al., Organometallics, 2014; COD 4083423). The relaxed volume is 3.8% smaller. In the measured cell, the relaxed fractional coordinates put every atom but H within 0.13 Å of its measured place, and every H within 0.37 Å. A measured place of H is often rough, above all where it was found with X-rays, which hardly see H and put it too near the atom that it is bonded to."], "notes_on_the_results": {"notes": ["The strongest bonds, judged by their lengths, form separate FeH₁₁C₉SbO₂Br and BF₄ groups, and the shortest contact between those is H–F at 2.10 Å. Between atoms other than H it is Sb–F at 2.72 Å.", "The formation energy is relative to ferromagnetic bcc Fe, rhombohedral Sb, H₂ molecules, α-rhombohedral B, graphite, O₂ molecules, solid Br₂ and F₂ molecules.", "No moments survive from a start with parallel spins.", "The band gap is indirect, from the zone-boundary point k = (0.5, 0, 0) to the zone-boundary point k = (0.5, −0.5, 0). The least direct gap lies at the zone-boundary point k = (0.5, −0.5, 0). Here k is in the reciprocal axes of the conventional cell."]}, "run_times": {"relaxation_and_ground_state": ["The learned potential PET-OMat, first guess at the structure, which DFT may not use (60 atoms): 22 s on 4 vCPUs (AMD EPYC).", "r²SCAN+rVV10 single point, 3 runs (60 atoms): from 5 s (12 k-points) to 43 s (3×3×3 k-mesh, spin-polarised) on 16 vCPUs, summing to 74 s.", "r²SCAN+rVV10 relaxation, 6 runs (60 atoms): from 11 s (18 k-points, 2 steps) to 72 s (72 k-points, 2 steps) on 16 vCPUs, summing to 3.6 min.", "r²SCAN+rVV10 single point with band energies, 2 runs (60 atoms, 3×3×3 k-mesh): 16 s (bands at 61 k-points) and 45 s (bands at 78 k-points) on 16 vCPUs.", "r²SCAN+rVV10+SOC single point with band energies (60 atoms, 12 k-points, bands at 12 k-points): 43 s on 16 vCPUs (Intel Xeon).", "Together these used 1.8 vCPU-hours."]}}